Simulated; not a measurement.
{"formula": "Sn2TeBr2", "space_group": "R-3m", "property": "band gap", "method": {"name": "HSE06, without phonons or spin–orbit coupling, but for the values that name the coupling", "program": "dft", "known_error": "In our tests on 150 semiconductors to which it gave 1 to 4 eV, HSE06 missed the measured gap by 0.3 eV on average, and was up to about 1 eV too narrow in ionic ones."}, "notes": ["The change that spin–orbit coupling makes to the gap is from HSE06 made self-consistent with it.", "In our tests on 16 gaps under 4 eV, HSE06 with the coupling was 0.2 eV narrower than measured on average, and it can be 1 eV narrower in an ionic crystal."], "values": {"band_gap_eV": 1.56, "gap_type": "direct", "valence_top_at": "Γ", "conduction_bottom_at": "Γ", "least_direct_gap_eV": 1.56, "band_gap_with_spin_orbit_eV": 1.42, "least_direct_gap_with_spin_orbit_eV": 1.42}, "structure": {"cell": {"a": 4.389, "c": 29.721}, "sites": [["Sn", "6c", 0, 0, 0.3972], ["Te", "3a", 0, 0, 0], ["Br", "6c", 0, 0, 0.2155]], "relaxed_in": "r²SCAN+rVV10", "starting_structure": "a calculated one from the Alexandria database"}, "ground_state": {"method": "r²SCAN+rVV10", "program": "dft", "energy_above_hull_meV_per_atom": 53, "band_gap_eV": 1.32, "band_gap_with_spin_orbit_eV": 1.19, "magnetic_order": "none"}, "run_times": {"this_property": ["HSE06 single point with band energies (5 atoms, 100 k-points, bands at 4 k-points): 11 s on 16 vCPUs (AMD EPYC).", "HSE06 single point (5 atoms, 25 k-points): 6 s on 16 vCPUs (Intel Xeon).", "HSE06+SOC single point (5 atoms, 25 k-points): 22 s on 16 vCPUs (Intel Xeon).", "Together these used 10 vCPU-minutes."]}}